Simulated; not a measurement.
{"formula": "CsHgGa2Br8", "space_group": "R-3", "property": "refractive index and optical absorption", "method": {"name": "r²SCAN+rVV10 by independent particles, moved to HSE06's gap, without excitons, local fields, phonons or spin–orbit coupling", "program": "dft", "known_error": "We have no test on magnets, and in our tests on 54 other crystals with direct gaps over 1.2 eV, it missed the refractive index measured below the gap by 3% on average."}, "notes": ["In a magnet one shift for all transitions is crude, and those within an ion's own shell, which colour many such crystals, are missing. If p, d or f levels of Hg form a band edge, spin–orbit coupling mixes them, which can brighten a weak or forbidden transition, though not one that parity forbids.", "The onsets share the error of HSE06's gap. We have no test on such magnets, and in our tests on 44 magnetic insulators of 3d metals HSE06 missed the measured gap by 0.7 eV on average.", "The remaining notes are on the crystal's structure and ground state.", "r²SCAN+rVV10 can choose the wrong magnetic order, or give one to a crystal that really has none."], "caution": "Some of these results are doubtful; see the notes after them.", "structure": {"cell": {"a": 6.882, "c": 29.226}, "sites": [["Cs", "3a", 0, 0, 0], ["Hg", "3b", 0, 0, 0.5], ["Ga", "6c", 0, 0, 0.2538], ["Br", "6c", 0, 0, 0.3336], ["Br", "18f", -0.0057, 0.3658, 0.4392]], "relaxed_in": "r²SCAN+rVV10", "starting_structure": "a calculated one from the Alexandria database"}, "values": {"refractive_index_at_long_wavelengths": 1.99, "electronic_permittivity": 3.97, "refractive_index_at_589_nm": 2.05, "birefringence_at_long_wavelengths": 0.064, "birefringence_at_589_nm": 0.014, "abbe_number": null, "onset_of_direct_absorption_at_1_per_μm_eV": 1.05, "onset_above_band_gap_eV": 0.13, "onset_of_direct_absorption_at_10_per_μm_eV": 3.23, "direct_absorption_at_589_nm_per_μm": 0, "efficiency_of_an_ideal_solar_cell_0.5_μm_thick_by_direct_absorption_percent": 3.6}, "ground_state": {"method": "r²SCAN+rVV10", "program": "dft", "energy_above_hull_meV_per_atom": 73, "magnetic_order": "antiferromagnetic"}, "notes_on_the_results": {"notes": ["Every transition is moved up by 0.51 eV, which makes the least direct gap 1.05 eV, as in HSE06. The band gap in HSE06 is 0.93 eV, and without phonons nothing is absorbed between the two.", "The transition across r²SCAN+rVV10's least direct gap is weak: its Kane energy 2|p|²/m is 0.05 eV, as a mean over polarisations (0.07 across c and 0.00 along c). The first transition at that point whose mean Kane energy is 1 eV or more lies 2.48 eV higher.", "Up to 8 eV, the mean ε₂, smoothed by 0.1 eV, has peaks of 0.93 at 1.1 eV, 2.4 at 3.5 eV, 3.7 at 5.4 eV and 6.4 at 7.5 eV.", "The mean index rises by 0.1485 from 656 to 486 nm, for an Abbe number of 7.1, which doesn't count, since the crystal absorbs at or near those wavelengths.", "The mean indices, the absorption, its onsets and the efficiency are from n and k averaged over the three principal polarisations, whose permittivities are the eigenvalues of the complex tensor. The electronic permittivity is the mean of those eigenvalues in the static limit, and so needn't be the mean index squared.", "Sunlight (AM1.5G) offers 51.8 mA/cm² above the band gap of 0.93 eV, of which a film 500 nm thick on a mirror, with no reflection at its front, absorbs 6.7 by direct transitions. With only the radiative loss of a perfect absorber with that gap, a film's efficiency would be 3.6%.", "The order of its spins splits polarisations that the given structure makes alike, so the spread of the onsets is unsure, and the birefringence may owe something to that order.", "The remaining notes are on the crystal's structure and ground state.", "In r²SCAN+rVV10, a gap as narrow as this crystal's is often half the real one, or less."]}, "run_times": {"this_property": ["HSE06 single point with band energies (24 atoms, 12 k-points, bands at 8 k-points, spin-polarised): 92 s on 32 vCPUs (Intel Xeon).", "r²SCAN+rVV10 single point with independent-particle optics (24 atoms, 64 k-points, 248 bands, k·p interpolation between the k-points, spin-polarised): 3.0 min on 16 vCPUs (Intel Xeon).", "r²SCAN+rVV10 single point with independent-particle optics (24 atoms, 64 k-points, 1 k-point for the optics, 40 empty bands, spin-polarised): 1.7 min on 16 vCPUs (Intel Xeon).", "Together these used 2.1 vCPU-hours."]}}